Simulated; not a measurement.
{"formula": "Mg3ZnO4", "space_group": "Pm-3m", "property": "point defect", "of": {"defect": "Al on Mg's site"}, "method": {"name": "HSE06 supercell at one k-point, with the atoms held where r²SCAN left them after a search in PBEsol, and corrected for its size", "program": "VASP 6.6.1, with our DFT code for the band gap and the permittivities, and pydefect 0.10.1 for the correction", "known_error": "Twenty donors' levels were 0.13 eV from measured ones on average, but the eight deeper than 0.1 eV were 0.3 off and the worst 1.2."}, "notes": ["Charges from +1 to −1 were calculated, in a supercell of 96 atoms whose images lie 10.3 Å apart. There, at one mean-value k-point, away from Γ, VASP relaxed nine defect structures with PBEsol, and then, with r²SCAN, the best at each charge that the defect held. A relaxation stops, often at its first step in the second functional, once it is predicted to gain under 4 meV more in the first or 8 meV in the second, and that gain is counted. One that runs out of steps may have up to 50 meV left. The size correction (after Kumagai and Oba) uses a static permittivity of 12.3.", "Only the nearest neighbours are listed, so longer bonds may be left out.", "The remaining notes are on the crystal's structure and ground state.", "The gap in r²SCAN is typically 20 to 30% too narrow, by our tests."], "caution": "Some of these results are doubtful; see the notes after them.", "structure": {"cell": {"a": 4.223}, "sites": [["Mg", "3c", 0, 0.5, 0.5], ["Zn", "1a", 0, 0, 0], ["O", "1b", 0.5, 0.5, 0.5], ["O", "3d", 0.5, 0, 0]], "relaxed_in": "r²SCAN", "starting_structure": "a calculated one from the Materials Project"}, "values": {"host_band_gap_eV": 4.2, "stable_charges": [1, 0], "transition_levels": [{"charges": "+1/0", "above_valence_band_eV": 4.17, "below_conduction_band_eV": 0.03, "kind": "shallow donor"}]}, "ground_state": {"method": "r²SCAN", "program": "our DFT code", "energy_above_hull_meV_per_atom": 22, "magnetic_order": "none"}, "notes_on_the_results": {"notes": ["VASP then ran HSE06 on two of the defect's structures and on the perfect cell, with the atoms held. Those are the states that were stable in r²SCAN or might become so, and the hybrid hasn't tested any other charge. The valence-band top is the perfect cell's highest level, moved by r²SCAN's step from its k-point to the true top, and the gap of 4.2 eV is HSE06's by our DFT code.", "As the Fermi level rises through the gap, the defect's charge goes from +1 to 0. (+1/0) is shallow: no deeper state of its electron was found, and a hydrogen-like model with a calculated band mass of 0.3 free-electron masses binds it by roughly 0.027 eV. No negative state was found to be stable in the gap.", "Counting from the valence-band top, the study from r²SCAN's energies, in the same gap, has (+1/0) shallow, about 0.027 eV from the conduction-band bottom by a hydrogen-like model.", "At a charge of +1, it has 6 O at 1.98 Å, where Mg had 6 O at 2.11 Å.", "In HSE06 some of the charge is in a band at a charge of 0, so that state is left out.", "At a charge of −1 the extra electrons spread widely from each of the search's usual starting structures that settled in PBEsol, whose conduction band lies too low. So three distorted starting structures were relaxed again at a k-point where that band lies 1.09 eV higher. None gave a settled structure with those electrons localised in the gap. A DX centre isn't ruled out.", "These further numbers aren't settled. A state at a charge of 0 isn't counted, since some of the charge is in a band. If it is counted, then by HSE06's own states, at +1 and 0, (+1/0) lies 0.60 eV inside the conduction band. The energy of so spread an electron depends on the cell. At its one k-point, the perfect crystal's lowest empty level lies 0.93 eV above the conduction-band bottom, and the electron gains up to 0.14 eV by exchange with itself.", "A shallow level's depth isn't the hybrid's own, since the model takes its mass and permittivity from the study in r²SCAN. HSE06 often makes so wide a gap too narrow, by a few tenths of an eV or, in the widest, by over 2 eV, so levels may lie further from one edge or both than is given, and one just inside the true gap may be missed."]}, "run_times": {"this_property": ["Our DFT code, r²SCAN single point (8 atoms, 128 k-points): 4 s on 4 vCPUs (AMD EPYC).", "Our DFT code, HSE06 single point with band energies (8 atoms, 5×5×5 k-mesh, bands at 1 k-point): 11 s on 16 vCPUs (AMD EPYC).", "Our DFT code, r²SCAN single point with band energies (8 atoms, 256 k-points, bands at 4 k-points): 3 s on 4 vCPUs (Intel Xeon 6975P-C).", "Our DFT code, r²SCAN DFPT Γ-point phonons, permittivity and Born charges with their ground state (8 atoms, 128 k-points, further k-points of its own for the field's response): 25 s on 4 vCPUs (Intel Xeon 6975P-C).", "pydefect, finite-size charge corrections, 9 runs: 2 to 4 s each on 4 vCPUs (Intel Xeon), summing to 27 s.", "Its runs, timed or not, include those on the perfect crystal, and the semilocal search for the defect's structures."]}}